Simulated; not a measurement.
{"formula": "K2TaNbO6", "space_group": "P4mm", "property": "elastic stiffness", "method": {"name": "r²SCAN, from the stresses under small strains with the atoms relaxed, at 0 K", "program": "dft", "known_error": "In our tests of r²SCAN on semiconductors and insulators without moments, the bulk modulus was typically 6% from the measured one (167 crystals), and the shear modulus 4%, mostly too high (57)."}, "notes": ["The values leave out spin–orbit coupling.", "The remaining notes are on the crystal's structure and ground state.", "The gap in r²SCAN is typically 20 to 30% too narrow, by our tests."], "caution": "Some of these results are doubtful; see the notes after them.", "values": {"bulk_modulus_GPa": null, "shear_modulus_GPa": null, "young_modulus_GPa": null, "poisson_ratio": null, "elastically_stable": null, "elastic_constants_GPa": null, "density_g_per_cm3": 5.8}, "structure": {"cell": {"a": 5.633, "c": 4.044}, "sites": [["K", "2c", 0.5, 0, 0], ["Ta", "1a", 0, 0, 0.4922], ["Nb", "1b", 0.5, 0.5, 0.4821], ["O", "1a", 0, 0, 0.0196], ["O", "1b", 0.5, 0.5, 0.0222], ["O", "4d", 0.2498, 0.2498, 0.5179]], "relaxed_in": "r²SCAN", "starting_structure": "a calculated one from the Alexandria database"}, "ground_state": {"method": "r²SCAN", "program": "dft", "energy_above_hull_meV_per_atom": 2, "magnetic_order": "none"}, "notes_on_the_results": {"notes": ["Two cells with opposite strains lie on average 0.25 meV per atom lower than they would if their stress were linear in the strain, so the stresses give no reliable elastic constants. That happens where the structure is a shallow saddle at 0 K, so that a small strain of either sign tips its atoms off their places.", "A linear fit to the stresses all the same gives, in GPa, C₁₁ = 296, C₁₂ = 83.3, C₁₃ = 97.2, C₃₃ = 184, C₄₄ = 87.3, C₆₆ = 164 (atoms relaxed under strains of about 1%, x along a and y in the plane of a and b). Hill's mean of those gives a bulk modulus of 145 GPa and a shear modulus of 95.4 GPa. These numbers may be far off, and don't count as results."]}, "run_times": {"this_property": ["r²SCAN relaxation in a fixed cell for the elastic constants, 2 runs (10 atoms, 175 k-points): 9 s (7 steps) and 10 s (8 steps) on 16 vCPUs (AMD EPYC).", "r²SCAN relaxation in a fixed cell for the elastic constants, 3 runs (10 atoms, 175 k-points): from 11 s (3 steps) to 21 s (5 steps) on 4 vCPUs (AMD EPYC), summing to 52 s.", "Together these used 8.5 vCPU-minutes."]}}